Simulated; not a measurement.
{"film": "amorphous TeO₂", "guest": "Ni", "charge": "0", "method": "Plane-wave PAW DFT in our DFT code, at Γ, in fixed periodic cells with one added atom of the guest. Many starts were proposed by a learned potential, and r²SCAN found every structure here, with a cutoff of 330 eV, coarse grids and a held total spin. Energies are single points at those structures, with a free spin and the program's search for lower electronic states, in r²SCAN, r²SCAN+rVV10 and PBEsol at 570 eV, and in HSE06 and DD-PBE0 at 510 eV. (The cutoffs are smooth, and the program's warnings quote their upper ends, 10% higher.) Another method may prefer another site, spin or path than r²SCAN's. DD-PBE0 is PBE0 with 1/ε∞ of exact exchange, here 0.22. A full shell with a wide gap was tested for a magnetic state only in r²SCAN. There is no spin–orbit coupling, and no thermal or zero-point term. A cell's highest filled and lowest empty Kohn–Sham levels are given where they lie at the guest, shifted for its images, which can put them outside the gap.", "cells": "The film is modelled by 6 periodic cells, with no surface, which were chosen from 8 for a low energy and a wide gap. First the learned potential PET-MAD-S 1.6 quenched them from the melt at a median rate of about 50 K/ps, with springs to keep hot anions from pairing. r²SCAN, in an earlier build of our DFT code, then aged each by keeping whichever of over 100 local disturbances lowered it, and r²SCAN+rVV10 relaxed it to zero stress. This record uses 2 of them.", "check_against_measurements": "This film and charge haven't been checked. In the method's main check, which it missed, singly charged ions' barriers in SiO₂ and As₂Se₃ were about a quarter too low. Six looser comparisons were from 56% too low to 31% too high, and four disputed or doubtful measurements were missed by factors of 2 to 9.", "known_errors": "Cells' barriers scatter by a median 21% of their mean. A missed chain leaves a barrier too high, and a missed site too low. Searched twice as hard from another seed, 11 barriers under 2.8 eV moved by a mean of 7% (37% at worst). Higher ones are usually too high: 11 moved by a mean of 12% (39% at worst), mostly downwards. The RPA, at r²SCAN's structures, differed from 113 full shells' barriers by a mean of 4%, and VASP's r²SCAN from 14 barriers by 1%. In cells four times as large, 9 barriers at charge +1 moved by a mean of 1.4%, and 3 other saddles weren't found again. Real films have rarer and deeper traps, and other defects, than a few small cells do.", "film_alone": {"atoms_in_a_cell": {"O": 68, "Te": 34}, "density_g_per_cm3": 5.61, "r²SCAN_permittivity_at_Γ_as_a_median_of_three_cells": {"static": 24.56, "optical": 4.49}, "gap_at_Γ_eV": {"r²SCAN": 3.12, "r²SCAN+rVV10": 3.09, "PBEsol": 2.74, "HSE06": 3.91, "DD-PBE0": 4.42}}, "definitions": "A cell's barrier is the highest top on the lowest chain of hops found that takes the guest from its lowest site to a site at least 10 Å away, and counts from the lowest site. The search, in r²SCAN, pulled the guest from the low sites in many directions, ran elastic bands between some of them, converged the saddles that mattered, and relaxed to both sides of each. The other methods were run only at the first site and r²SCAN's one or two highest tops, so they can miss their own highest. It's that atom's own barrier, with no field and no other defect. The charge is the whole cell's, and the barrier has no correction for its images. The film's strain energy is that of its atoms as they stand, with the guest taken away, over the untouched film. Its lasting change compares the last site with the first, each emptied and relaxed. Two of the film's atoms count as bonded up to 0.33 Å over their covalent radii's sum, unless both are Si, Ge, B or P and they share two or more N, O or C neighbours. A bond is listed as broken or made only if their distance also changes by over 0.5 Å, and a metal's contacts with metals, Si or Ge aren't listed.", "this_charge's_mean_energy_over_the_stablest_at_mid-gap_eV": {"r²SCAN": 0.22, "HSE06": 0.54}, "mean_barrier_eV": {"r²SCAN": 2.22, "r²SCAN+rVV10": 2.22, "PBEsol": 2.0, "HSE06": 2.1, "DD-PBE0": 2.09}, "methods_spread_percent_of_r²SCAN's": 10, "methods_agree_on_the_cells'_order": false, "rates": {"about": "log₁₀ of the rate a second of such a move, from each method's mean barrier, with an assumed prefactor of 10¹³ a second, no field, and the film and the charge unchanged. An error of 0.2 eV is 1.5 powers of ten at 400 °C.", "100 °C": {"r²SCAN": -17.0, "r²SCAN+rVV10": -17.0, "PBEsol": -14.0, "HSE06": -15.4, "DD-PBE0": -15.2, "r²SCAN's_slowest_and_fastest_cells": [-18.5, -15.5]}, "400 °C": {"r²SCAN": -3.6, "r²SCAN+rVV10": -3.6, "PBEsol": -2.0, "HSE06": -2.7, "DD-PBE0": -2.6, "r²SCAN's_slowest_and_fastest_cells": [-4.5, -2.8]}}, "by_cell": {"cell 1": {"search": "5 paths that a learned potential proposed, 1156 pulls (390 of them drawing together atoms of the film that had lost a bond) and 26 bands met 398 sites and 83 converged saddles, in 37,840 force calls, of which the last 3,899 gained little or nothing. It had gone on from a lower site that was found after it first ended.", "barrier_eV": {"r²SCAN": 2.33, "r²SCAN+rVV10": 2.32, "PBEsol": 1.89, "HSE06": 2.17, "DD-PBE0": 2.16}, "r²SCAN": {"lowest_site": {"film's_bonds_changed": {"broken": {"Te–O": 4}, "made": {"Te–O": 4}}, "neighbours_Å": "O 1.96, O 1.97, O 2.02, O 2.08, O 2.35, Te 2.60", "guest's_Bader_charge_e": 1.17, "cell's_moment_μB": 2.0, "guest's_Hirshfeld_moment_μB": 1.57, "highest_filled_level": {"over_the_film's_valence_edge_eV": 0.97, "share_on_the_guest": 0.19}, "film's_strain_energy_eV": 4.76, "atoms_within_3.6_Å_of_the_guest_xyz": "O 0.84 1.67 0.59; O 0.21 0.59 -1.86; O -0.45 -0.30 1.95; O -1.89 0.85 0.20; O -1.55 -1.77 0.07; Te 2.19 -1.38 0.12; Te -2.30 -0.57 1.67; Te 1.19 1.76 2.47; O 2.97 -0.11 1.40; Te -2.42 1.98 -1.33; O 0.64 -3.42 -0.48; O 3.17 -0.60 -1.45"}, "highest_top": {"distance_from_the_lowest_site_Å": 7.7, "film's_bonds_changed_since_then": {"broken": {"Te–O": 8}, "made": {"Te–O": 8}}, "neighbours_Å": "O 1.91, O 1.93, O 1.98, O 2.15, O 2.25", "guest's_Bader_charge_e": 1.29, "cell's_moment_μB": 2.0, "guest's_Hirshfeld_moment_μB": 1.66, "lowest_empty_level": {"over_the_film's_valence_edge_eV": 2.41, "share_on_the_guest": 0.81}, "film's_strain_energy_eV": 6.67, "atoms_within_3.6_Å_of_the_guest_xyz": "O 1.51 0.15 1.15; O 0.74 0.92 -1.53; O -1.88 -0.07 -0.62; O -0.72 -1.31 1.54; O -1.24 1.09 1.53; O 0.72 -2.52 -0.37; Te -2.56 -0.45 1.16; Te 0.80 -0.75 2.66; Te -0.49 2.05 -2.34; Te -1.86 -1.98 -1.63; O -0.68 3.31 0.31; Te 3.37 0.22 -0.52; O -2.81 -2.23 0.04"}, "hops": [{"top_eV": 1.33, "neighbours_at_the_top_Å": "O 1.93, O 1.98, O 2.02, O 2.07, O 2.21", "next_site_eV": 1.03, "neighbours_there_Å": "O 1.98, O 2.02, O 2.07, O 2.10, O 2.10, O 2.11", "guest_moves_Å": 2.3, "film's_largest_move_Å": 1.1}, {"top_eV": 1.54, "top_is": "the highest point of a pull or a band, as no saddle converged", "neighbours_at_the_top_Å": "O 1.94, O 2.01, O 2.03, O 2.12, O 2.16, O 2.33", "next_site_eV": 1.19, "neighbours_there_Å": "O 1.97, O 2.00, O 2.02, O 2.03, O 2.03, O 2.46", "guest_moves_Å": 1.5, "film's_largest_move_Å": 0.9, "lesser_sites_passed": 2}, {"top_eV": 1.77, "neighbours_at_the_top_Å": "O 1.97, O 2.01, O 2.03, O 2.03, O 2.08, O 2.46", "next_site_eV": 1.48, "neighbours_there_Å": "O 1.94, O 1.98, O 1.98, O 2.00, O 2.04", "guest_moves_Å": 1.5, "film's_largest_move_Å": 0.9, "lesser_sites_passed": 1}, {"top_eV": 2.17, "top_is": "the highest point of a pull or a band, as no saddle converged", "neighbours_at_the_top_Å": "O 1.95, O 2.00, O 2.02, O 2.08, O 2.37", "next_site_eV": 1.12, "neighbours_there_Å": "O 1.92, O 1.93, O 1.95, O 2.06, O 2.31", "guest_moves_Å": 3.1, "film's_largest_move_Å": 0.9, "lesser_sites_passed": 4}, {"top_eV": 2.33, "neighbours_at_the_top_Å": "O 1.91, O 1.93, O 1.98, O 2.15, O 2.25", "next_site_eV": 1.62, "neighbours_there_Å": "O 1.95, O 1.97, O 1.99, O 2.02, O 2.04", "guest_moves_Å": 2.5, "film's_largest_move_Å": 0.8, "lesser_sites_passed": 3}, {"top_eV": 2.12, "neighbours_at_the_top_Å": "O 1.91, O 1.93, O 1.99, O 2.21, Te 2.53", "next_site_eV": 1.35, "neighbours_there_Å": "O 1.93, O 1.95, O 2.03, O 2.09, O 2.10, Te 3.16", "guest_moves_Å": 2.4, "film's_largest_move_Å": 1.1, "lesser_sites_passed": 1}], "film's_bonds_changed_at_the_end": {"broken": {"Te–O": 1}, "made": {"Te–O": 1}}, "lasting_change_in_the_film_eV": 1.03}}, "cell 2": {"search": "4 paths that a learned potential proposed, 1162 pulls and 29 bands met 413 sites and 91 converged saddles, in 39,486 force calls, of which the last 4,709 gained little or nothing. It had gone on from a lower site that was found after it first ended.", "barrier_eV": {"r²SCAN": 2.11, "r²SCAN+rVV10": 2.11, "PBEsol": 2.1, "HSE06": 2.02, "DD-PBE0": 2.02}, "r²SCAN": {"lowest_site": {"film's_bonds_changed": {"broken": {"Te–O": 5}, "made": {"Te–O": 5}}, "neighbours_Å": "O 1.93, O 1.93, O 1.98, O 2.15, Te 2.58", "guest's_Bader_charge_e": 1.09, "cell's_moment_μB": 2.0, "guest's_Hirshfeld_moment_μB": 1.55, "highest_filled_level": {"over_the_film's_valence_edge_eV": 1.17, "share_on_the_guest": 0.22}, "lowest_empty_level": {"over_the_film's_valence_edge_eV": 2.85, "share_on_the_guest": 0.65}, "film's_strain_energy_eV": 3.72, "atoms_within_3.6_Å_of_the_guest_xyz": "O 1.66 -0.96 0.11; O -0.42 1.88 0.13; O -1.82 -0.61 0.50; O 0.25 -0.06 2.14; Te -0.80 -0.10 -2.45; Te 1.95 -1.44 1.94; Te -2.21 2.24 -0.21; Te -1.16 -1.20 2.74; O -2.15 1.27 -2.02; O -1.99 -1.59 -2.11; O 0.44 -2.57 2.12; Te 2.58 2.10 0.74; Te -3.05 -1.81 -0.30"}, "highest_top": {"distance_from_the_lowest_site_Å": 6.1, "film's_bonds_changed_since_then": {"broken": {"Te–O": 4}, "made": {"Te–O": 4}}, "neighbours_Å": "O 1.87, O 1.95, O 1.97, O 2.02", "guest's_Bader_charge_e": 1.25, "cell's_moment_μB": 2.0, "guest's_Hirshfeld_moment_μB": 1.63, "lowest_empty_level": {"over_the_film's_valence_edge_eV": 2.17, "share_on_the_guest": 0.73}, "film's_strain_energy_eV": 5.52, "atoms_within_3.6_Å_of_the_guest_xyz": "O 0.45 1.39 -1.17; O -0.67 -1.30 -1.29; O 1.19 -0.96 1.23; O -1.27 -0.82 1.34; Te -0.27 0.11 2.72; O -2.79 0.55 -0.82; O 1.68 2.25 1.09; O -0.96 2.80 0.74; Te -1.31 -2.80 0.32; Te 0.59 0.65 -3.10; Te -2.39 -0.82 -2.06; Te 0.58 3.22 -0.16; O 2.46 -2.35 -0.52; Te 3.08 -1.18 1.10; O -1.28 0.44 -3.22; O 3.56 0.18 -0.03"}, "hops": [{"top_eV": 0.6, "top_is": "the highest point of a pull or a band, as no saddle converged", "neighbours_at_the_top_Å": "O 1.87, O 1.88, O 2.36, Te 2.53", "next_site_eV": 0.08, "neighbours_there_Å": "O 1.94, O 1.98, O 2.06, O 2.07, Te 2.59", "guest_moves_Å": 1.8, "film's_largest_move_Å": 0.7}, {"top_eV": 1.93, "neighbours_at_the_top_Å": "O 1.97, O 1.98, O 2.02, O 2.12, Te 3.13", "next_site_eV": 1.5, "neighbours_there_Å": "O 1.90, O 1.98, O 2.06, O 2.07, O 2.12", "guest_moves_Å": 4.1, "film's_largest_move_Å": 1.6, "lesser_sites_passed": 4}, {"top_eV": 2.11, "neighbours_at_the_top_Å": "O 1.87, O 1.95, O 1.97, O 2.02", "next_site_eV": 1.21, "neighbours_there_Å": "O 1.99, O 2.02, O 2.05, O 2.06, O 2.09", "guest_moves_Å": 2.7, "film's_largest_move_Å": 0.6, "lesser_sites_passed": 2}, {"top_eV": 1.82, "neighbours_at_the_top_Å": "O 1.96, O 1.96, O 2.00, O 2.01", "next_site_eV": 1.3, "neighbours_there_Å": "O 1.91, O 2.00, O 2.04, O 2.05, O 2.21", "guest_moves_Å": 2.8, "film's_largest_move_Å": 0.9, "lesser_sites_passed": 2}, {"top_eV": 1.74, "neighbours_at_the_top_Å": "O 1.93, O 1.95, O 2.11, O 2.34, O 2.37, O 2.43, Te 2.81", "next_site_eV": 1.07, "neighbours_there_Å": "O 1.99, O 2.01, O 2.01, O 2.08, O 2.11, Te 2.70", "guest_moves_Å": 1.0, "film's_largest_move_Å": 1.1}, {"top_eV": 1.75, "top_is": "the highest point of a pull or a band, as no saddle converged", "neighbours_at_the_top_Å": "O 1.89, O 1.93, O 1.95, O 1.99", "next_site_eV": 1.48, "neighbours_there_Å": "O 1.96, O 1.98, O 1.99, O 2.04, O 2.07", "guest_moves_Å": 2.0, "film's_largest_move_Å": 0.9, "lesser_sites_passed": 1}], "film's_bonds_changed_at_the_end": {"broken": {"Te–O": 7}, "made": {"Te–O": 5}}, "lasting_change_in_the_film_eV": 0.2}}}, "doubts": ["Some of these results are doubtful; see the notes after them."], "notes_on_the_results": {"doubts": ["In cell 1 the guest leaves the film damaged, so a lower way probably exists, which may be a collective one."]}, "run_times": ["further relaxations at one charge, in r²SCAN at the searches' cutoff, in our DFT code, 2 runs (103 atoms): 297 to 311 s each on one H100.", "a stretch of the search for hops, in r²SCAN at the searches' cutoff, in our DFT code, 11 runs (103 atoms): 904 to 3,186 s each on one H100.", "bands that could complete a lower chain, in r²SCAN at the searches' cutoff, in our DFT code, 6 runs (103 atoms): 79 to 155 s each on one H100.", "relaxations of the film with the guest taken out, in r²SCAN at the searches' cutoff, in our DFT code, 4 runs (102 atoms): 368 to 761 s each on 4 vCPUs (AMD EPYC 9755).", "searches for saddles and their ends with a learned potential, and not DFT, 4 runs (103 atoms): 421 to 605 s each on one shared H100.", "saddles from proposed paths, in r²SCAN at the searches' cutoff, in our DFT code, 2 runs (103 atoms): 284 to 523 s each on one H100.", "single points in r²SCAN, with the search for lower states, in our DFT code, 9 runs (102 to 103 atoms): 80 to 1,360 s each on 8 vCPUs (AMD EPYC 9755).", "single points in r²SCAN, then r²SCAN+rVV10, then PBEsol, with the search for lower states, in our DFT code, 6 runs (103 atoms): 257 to 635 s each on 8 vCPUs (AMD EPYC 9755).", "single points in HSE06, then DD-PBE0, with the search for lower states, in our DFT code, 6 runs (103 atoms): 32 to 54 s each on one H100."]}